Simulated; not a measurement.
{"formula": "YIrZn", "space_group": "P-62m", "property": "Mössbauer parameters", "of": {"nucleus": "193Ir"}, "method": {"name": "r²SCAN", "program": "dft", "known_error": "These runs use's own PAW data, which differ from the ground state's."}, "notes": ["Spin–orbit coupling is left out, which can move the gradients at and beside Ir. In our tests it moved some heavy elements' by next to nothing, and Bi's in Bi₂Se₃ by over half."], "caution": "Some of these results are doubtful; see the notes after them.", "values": {"sites": {"Ir1": {"isomer_shift_mm_per_s": 1.22, "quadrupole_splitting_mm_per_s": -0.68, "Vzz_1e21_V_per_m2": -4.38, "asymmetry": 0, "Vzz_axis": "along c"}, "Ir2": {"isomer_shift_mm_per_s": 2.08, "quadrupole_splitting_mm_per_s": 3.24, "Vzz_1e21_V_per_m2": 21.0, "asymmetry": 0, "Vzz_axis": "along c"}}, "mean_isomer_shift_mm_per_s": 1.79}, "structure": {"cell": {"a": 7.068, "c": 3.928}, "sites": [["Y", "3f", 0.4074, 0, 0], ["Ir", "1a", 0, 0, 0], ["Ir", "2d", "1/3", "2/3", 0.5], ["Zn", "3g", 0.7555, 0, 0.5]], "relaxed_in": "r²SCAN", "starting_structure": "a calculated one from the Open Quantum Materials Database"}, "ground_state": {"method": "r²SCAN", "program": "dft", "energy_above_hull_meV_per_atom": 20, "magnetic_order": "none"}, "notes_on_the_results": {"notes": ["The parameters are for atoms at rest. Velocities are for the γ ray of 73 keV. The splitting has the sign of eQVzz, for the ground level's tabulated quadrupole moment Q of +751 mb (Stone, IAEA, INDC(NDS)-0833, 2021). A site's number counts its element's sites in the structure's order.", "At Ir1, a coarser mesh of k-points changes the quadrupole splitting by 0.07 mm/s.", "By Löwdin's projections in the DFT code, Ir1's d orbitals hold 8.54 electrons, and dxy + dx²−y² − (dxz + dyz)/2 − dz² is −0.02, with z along the axis of Vzz; Ir2's d orbitals hold 8.37 electrons, and dxy + dx²−y² − (dxz + dyz)/2 − dz² is +0.02, with z along the axis of Vzz. These counts move charge from anions to cations, so they compare only between sites with like neighbours, and to about 0.03 electron. A positive imbalance makes Vzz more positive, but uneven p orbitals, which aren't counted, often outweigh it.", "The isomer shift is against Ir metal, from the density at the nucleus by a straight line that is fitted to the measured shifts of 7 sites. So few sites make the known error itself unsure, and five of them are complex ions, which we calculated in salts of our own choice.", "The remaining notes are on the crystal's structure and ground state.", "The crystal lies 20 meV per atom above another structure of this formula, one built by analogy with a form of YRhZn, in space group Pnma."]}, "run_times": {"this_property": ["r²SCAN single point with electric field gradients (9 atoms, 3,024 k-points): 68 s on 4 vCPUs (Intel Xeon).", "r²SCAN single point with electric field gradients on a coarser k-mesh as a check (9 atoms, 1,296 k-points): 73 s on 4 vCPUs (Intel Xeon).", "r²SCAN single point (9 atoms, 637 k-points): 46 s on 4 vCPUs (Intel Xeon).", "Together these used 12 vCPU-minutes."]}}